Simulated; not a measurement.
{"formula": "Ca3Zn4Ge4", "space_group": "Immm", "property": "plasma frequency and Fermi velocity", "method": {"name": "r²SCAN", "program": "The DFT code and BoltzTraP2 26.3.1", "known_error": "In our tests on 28 metals, its plasma frequencies missed the measured ones by 13% in the median and were mostly too high, most of all in the magnets Fe and FeSn, at 1.7 and 2.6 times the measured."}, "notes": ["BoltzTraP2 interpolated the bands from 8736 irreducible k-points. The sums over the Fermi surface are at 300 K, without spin–orbit coupling. The plasma frequency is Drude's, unscreened. All electrons are taken to have one mean free path λ, which isn't calculated. Correlations that make electrons heavier are left out."], "values": {"plasma_frequency_eV": 2.37, "rms_fermi_velocity_1e5_m_per_s": 5.2, "resistivity_times_mean_free_path_1e-16_ohm_m2": 50.1, "lowest_plasma_frequency_eV": 1.33, "highest_plasma_frequency_eV": 3.32, "resistivity_times_mean_free_path_along_best_axis_1e-16_ohm_m2": 28.3, "resistivity_times_mean_free_path_along_worst_axis_1e-16_ohm_m2": 117}, "structure": {"cell": {"a": 4.444, "b": 6.74, "c": 14.31}, "sites": [["Ca", "2a", 0, 0, 0], ["Ca", "4j", 0.5, 0, 0.3761], ["Zn", "8l", 0, 0.3083, 0.3336], ["Ge", "4h", 0, 0.1869, 0.5], ["Ge", "4i", 0, 0, 0.2202]], "relaxed_in": "r²SCAN", "starting_structure": "a calculated one from the Alexandria database"}, "ground_state": {"method": "r²SCAN", "program": "dft", "energy_above_hull_meV_per_atom": 21, "magnetic_order": "none"}, "notes_on_the_results": {"notes": ["The plasma frequency is 3.32 eV along a, 2.03 along b and 1.33 along c, with a root mean square of 2.37. On their own k-mesh, these sums have 0.16 states per eV and atom at the Fermi level.", "The resistivity times λ is 28.3 × 10⁻¹⁶ Ω m² along a, 62.1 along b and 117 along c, with a harmonic mean of 50.1."]}, "run_times": {"this_property": ["r²SCAN single point with band energies, 15 runs (11 atoms, 240 k-points): from 9 s (bands at 77 k-points) to 66 s (bands at 2,184 k-points) on 16 vCPUs (AMD EPYC), summing to 8.1 min.", "BoltzTraP2, band interpolation and Boltzmann transport, 5 runs (11 atoms): from 6 s (4 bands, 77 irreducible k-points) to 82 s (5 bands, 3,112 irreducible k-points) on 4 vCPUs (AMD EPYC), summing to 1.9 min.", "BoltzTraP2, band interpolation and Boltzmann transport (11 atoms, 5 bands, 8,736 irreducible k-points): 4.3 min on 32 vCPUs (Intel Xeon).", "Together these used 4.6 vCPU-hours."]}}